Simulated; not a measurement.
{"formula": "BaPdF5", "space_group": "P-1", "property": "electric field gradients and quadrupole couplings", "method": {"name": "r²SCAN", "program": "dft", "known_error": "In our tests on 74 crystals, 83 quadrupole couplings of various elements lay typically 10% from the measured ones, and within 25% four times in five, though small ones can be far off."}, "notes": ["The gradients are for atoms at rest. Vzz is the tensor's principal value of largest size. A coupling is the size of eQVzz/h, for the isotope's tabulated quadrupole moment Q (Stone, IAEA, INDC(NDS)-0833, 2021). A site's number counts its element's sites in the structure's order.", "The remaining notes are on the crystal's structure and ground state.", "In our tests on compounds of Rh, Ir, Pd, Pt or Au with oxygen or a halogen, the gap in r²SCAN was typically 30 to 50% narrower than HSE06's, which may itself be too wide."], "caution": "Some of these results are doubtful; see the notes after them.", "values": {"sites": {"Ba": {"Vzz_1e21_V_per_m2": -4.19, "asymmetry": 0.7, "Vzz_axis": "at 38° to its shortest bond (to F)", "isotope": "137Ba", "quadrupole_coupling_size_MHz": 23.9, "highest_NQR_line_MHz": 12.9}, "Pd1": {"Vzz_1e21_V_per_m2": null}, "Pd2": {"Vzz_1e21_V_per_m2": null}, "F1": {"Vzz_1e21_V_per_m2": 20.4, "asymmetry": 0.15}, "F2": {"Vzz_1e21_V_per_m2": 13.2, "asymmetry": 0.03}, "F3": {"Vzz_1e21_V_per_m2": 14.6, "asymmetry": 0.23}, "F4": {"Vzz_1e21_V_per_m2": 21.2, "asymmetry": 0.19}, "F5": {"Vzz_1e21_V_per_m2": 20.9, "asymmetry": 0.15}}}, "structure": {"cell": {"a": 4.837, "b": 5.243, "c": 9.15, "alpha": 94.94, "beta": 102, "gamma": 111.59}, "sites": [["Ba", "2i", 0.1953, 0.5022, 0.768], ["Pd", "1a", 0, 0, 0], ["Pd", "1f", 0.5, 0, 0.5], ["F", "2i", 0.1046, 0.7894, 0.5312], ["F", "2i", 0.2177, 0.4066, 0.0708], ["F", "2i", 0.2796, 0.0325, 0.8686], ["F", "2i", 0.3103, 0.0671, 0.3072], ["F", "2i", 0.4512, 0.6567, 0.3832]], "relaxed_in": "r²SCAN", "starting_structure": "a guess, made by putting other elements into another crystal's structure, and relaxing or resizing it with learned potentials"}, "ground_state": {"method": "r²SCAN", "program": "dft", "energy_above_hull_meV_per_atom": 2, "magnetic_order": "none"}, "notes_on_the_results": {"notes": ["In 10²¹ V/m², Vzz comes out as −23.7 (asymmetry 0.07) at Pd1 and −2.53 (asymmetry 0.74) at Pd2. That isn't given as a value, since it's what is left of large parts that cancel, on which our codes have disagreed.", "The remaining notes are on the crystal's structure and ground state.", "An estimate puts this formula's other structure higher. It rests on a stored DFT result in the DFT code's r²SCAN+rVV10, shifted by a fit to the scale of the DFT code's r²SCAN. Only the shift depends on a structure that a learned potential relaxed."]}, "run_times": {"this_property": ["r²SCAN single point with electric field gradients (14 atoms, 196 k-points): 9 s on 16 vCPUs (AMD EPYC)."]}}